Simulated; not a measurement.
{"formula": "Na2Pd(SO4)2", "space_group": "P-1", "property": "band gap", "method": {"name": "HSE06, without phonons or spin–orbit coupling, but for the values that name the coupling", "program": "dft", "known_error": "We have no test on such crystals, and in our tests on nine compounds of Pd, Pt or Ir without moments, none an oxide, fluoride or chloride, HSE06 missed the measured gap by 0.3 eV on average, either way."}, "notes": ["If this gap lies between the filled and the empty d levels of Pd, excitations within that shell can absorb light far below it.", "Coordinates of k are in the reciprocal axes of the conventional cell."], "structure": {"cell": {"a": 4.789, "b": 5.903, "c": 6.875, "alpha": 75.34, "beta": 87.02, "gamma": 70.38}, "sites": [["Na", "2i", 0.3148, 0.2783, 0.3081], ["Pd", "1a", 0, 0, 0], ["S", "2i", 0.3796, 0.3114, 0.7843], ["O", "2i", 0.216, 0.5691, 0.6863], ["O", "2i", 0.2417, 0.2267, 0.9809], ["O", "2i", 0.3189, 0.6918, 0.1553], ["O", "2i", 0.4059, 0.1416, 0.6578]], "relaxed_in": "r²SCAN", "starting_structure": "a calculated one from the Open Quantum Materials Database"}, "values": {"band_gap_eV": 3.79, "gap_type": "direct", "valence_top_at": "zone-boundary point k = (0.5, 0.5, 0)", "conduction_bottom_at": "zone-boundary point k = (0.5, 0.5, 0)", "least_direct_gap_eV": 3.79, "band_gap_with_spin_orbit_eV": 3.76}, "ground_state": {"method": "r²SCAN", "program": "dft", "energy_above_hull_meV_per_atom": 0, "band_gap_eV": 2.11, "magnetic_order": "none"}, "notes_on_the_results": {"notes": ["The gap with spin–orbit coupling is HSE06's, less the 0.03 eV that the coupling takes from the gap in r²SCAN on this structure."]}, "run_times": {"this_property": ["HSE06 single point with band energies (13 atoms, 60 k-points, bands at 8 k-points): 14 s on 16 vCPUs (AMD EPYC).", "r²SCAN+SOC single point with band energies (13 atoms, 60 k-points, with a search for the band edges over many further k-points): 11 s on 16 vCPUs (Intel Xeon).", "Together these used 6.7 vCPU-minutes.", "Of these, the runs added for a study of the band edges with spin–orbit coupling (methods run: r²SCAN+SOC) used 2.9 vCPU-minutes.", "A calculation may also rest on runs that weren't added for it."]}}